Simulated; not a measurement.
{"material": "monolayer SnS₂ on Pt(100)", "family": "contacts to monolayer semiconductors", "design": {"channel": "SnS2", "contact": "Pt", "face": "(100)"}, "system": "monolayer SnS₂ on Pt(100)", "channel": "SnS₂", "contact": "Pt", "contact_structure": "fcc", "contact_face": "(100)", "method": "One unstrained sheet on a slab of the contact, relaxed in r²SCAN+rVV10 by our DFT code, with 0.1 eV of Gaussian smearing, from a structure that the learned potential PET-MAD had chosen and relaxed. The free sheet's HSE06 band edges, with spin–orbit shifts from r²SCAN in VASP, are placed by the electrostatic potential at the sheet's innermost atoms. The values are the cells' weighted mean.", "check_against_measurements": {"summary": "Against published spectra of 18 monolayers on clean conductors (such as those of Bruix et al.), hole barriers were 0.20 eV off (root mean square, and 0.64 at worst), and the change from one channel to another 0.13 eV off, while three monolayer transistors' electron barriers (Xing et al. and Liu et al.) were 0.16 to 0.63 eV under the calculated ones. The change from one contact to another is much less sure: in those spectra it was 0.23 eV off, no better than predicting no change (0.20), and in devices, mostly of thicker flakes that were calculated as one sheet, it was 0.34 eV off against 0.42, a gain that rests on one laboratory's series, with only 5 of 14 large calculated changes measured at half their size or more. One more measured contact gave no result, as its relaxation didn't settle. A later comparison, with one spectrum each of MoSSe, WSSe, PtTe₂, phosphorene, arsenene and PbI₂ (such as that of Sakano et al.), was worse: their hole barriers were 0.38 eV off (0.73 for phosphorene), and a change of channel 0.41 eV, against 0.73 for predicting none. Beyond those, only the dichalcogenides of Mo and W, PtSe₂, InSe and GaSe were compared. The other properties, the metallic compounds and most of the other contacts weren't.", "properties": {"electron barrier": {"bar": "missed, with an error of 0.23 eV in a change of contact in spectra, against 0.20 for predicting no change, though it met the bar in devices and, over all the spectra, for a change of channel", "least_change_taken_as_resolved": "0.45 eV"}, "hole barrier": {"bar": "missed, with an error of 0.23 eV in a change of contact in spectra, against 0.20 for predicting no change, though it met the bar in devices and, over all the spectra, for a change of channel", "least_change_taken_as_resolved": "0.45 eV"}}, "failed": {"a barrier's change between two contacts, against spectra": "an error in a change of 0.23 eV, against a bar of 0.40 and 0.20 for predicting no change, though it beat that against devices"}}, "limits": "This is an ideal, clean and static contact to an undoped sheet, unlike a metal that is evaporated straight onto one. The free sheet's edges are moved rigidly, which leaves out the contact's screening of the gap and the mixing of their states. Barriers read from transistors can be far lower. Only pure Fe, Co and Ni have spin, and no charge density wave is looked for, though a contact's free top layer can relax into one. The sheet can shift one thin slab's work function by up to about 0.3 eV.", "caution": "Some of these results are doubtful; see the notes after them.", "definitions": "The electron barrier is the sheet's conduction edge less the Fermi level, and the hole barrier the Fermi level less its valence edge. The spacing is between the two facing planes of atoms. The work of separation parts the two without letting either relax.", "free_sheet": {"structure": "1T", "lattice_A": [3.655, 3.655], "ionisation_energy_eV": 7.399, "electron_affinity_eV": 4.935}, "values": {"electron_barrier_eV": 0.36, "hole_barrier_eV": 2.103, "work_function_of_slab_underside_eV": 5.806, "vacuum_level_change_on_adding_sheet_eV": -0.558, "rigid_work_of_separation_J_per_m2": 2.276, "spacing_between_outer_planes_A": 1.936}, "cells": [{"contact_thickness": "5 planes", "contact_strains": [0.0202, -0.0183], "area_A2": 115.71, "weight": 0.5, "values": {"electron_barrier_eV": 0.347, "hole_barrier_eV": 2.116, "work_function_of_slab_underside_eV": 5.797, "vacuum_level_change_on_adding_sheet_eV": -0.566, "rigid_work_of_separation_J_per_m2": 2.118, "spacing_between_outer_planes_A": 1.954}, "largest_force_eV_per_A": 0.035, "structure_from_learned_potential": {"cell_A": [[-0.0, 6.331, 0.0], [-18.276, 0.0, 0.0], [0.0, 0.0, 27.199]], "symbols": ["Sn", "S", "S", "Sn", "S", "S", "Sn", "S", "S", "Sn", "S", "S", "Sn", "S", "S", "Sn", "S", "S", "Sn", "S", "S", "Sn", "S", "S", "Sn", "S", "S", "Sn", "S", "S", "Pt", "Pt", "Pt", "Pt", "Pt", "Pt", "Pt", "Pt", "Pt", "Pt", "Pt", "Pt", "Pt", "Pt", "Pt", "Pt", "Pt", "Pt", "Pt", "Pt", "Pt", "Pt", "Pt", "Pt", "Pt", "Pt", "Pt", "Pt", "Pt", "Pt", "Pt", "Pt", "Pt", "Pt", "Pt", "Pt", "Pt", "Pt", "Pt", "Pt", "Pt", "Pt", "Pt", "Pt", "Pt", "Pt", "Pt", "Pt", "Pt", "Pt", "Pt", "Pt", "Pt", "Pt", "Pt", "Pt", "Pt", "Pt", "Pt", "Pt", "Pt", "Pt", "Pt", "Pt", "Pt", "Pt", "Pt", "Pt", "Pt", "Pt", "Pt", "Pt", "Pt", "Pt", "Pt"], "positions_A": [[-26.294, 3.971, 18.459], [-26.208, 6.081, 19.924], [-24.268, 5.066, 16.812], [-28.152, 7.172, 18.674], [-27.984, 9.313, 20.113], [-26.27, 8.196, 16.841], [-22.569, 4.125, 18.66], [-22.62, 6.239, 20.06], [-20.774, 5.202, 17.131], [-24.41, 7.187, 18.442], [-24.444, 9.299, 19.928], [-22.506, 8.357, 16.968], [-18.916, 4.144, 18.582], [-18.902, 6.26, 20.012], [-17.306, 5.153, 16.75], [-20.77, 7.333, 18.649], [-20.746, 9.427, 20.107], [-19.023, 8.394, 17.05], [-15.248, 4.151, 18.542], [-15.251, 6.222, 20.082], [-13.44, 5.274, 16.748], [-17.017, 7.309, 18.537], [-17.095, 9.443, 20.001], [-15.093, 8.343, 16.792], [-11.621, 4.02, 18.718], [-11.669, 6.11, 20.199], [-9.756, 4.915, 16.721], [-13.432, 7.22, 18.663], [-13.516, 9.335, 20.102], [-11.586, 8.219, 16.254], [-2.448, 5.054, 14.902], [-1.245, 2.542, 14.902], [-0.029, -0.008, 14.938], [-4.875, 3.802, 14.98], [-3.635, 1.235, 14.894], [-8.463, 5.123, 14.856], [-7.234, 2.588, 14.852], [-6.08, 0.05, 14.872], [-10.956, 3.819, 14.965], [-9.696, 1.289, 14.933], [-14.69, 5.035, 14.854], [-13.47, 2.54, 15.005], [-12.177, -0.033, 15.001], [-17.06, 3.744, 14.906], [-15.933, 1.21, 14.855], [-1.828, 0.633, 12.897], [-0.609, 4.432, 12.897], [-17.667, 1.899, 12.897], [-4.264, 5.698, 12.897], [-3.046, 3.166, 12.897], [-7.92, 0.633, 12.897], [-6.701, 4.432, 12.897], [-5.483, 1.899, 12.897], [-10.356, 5.698, 12.897], [-9.138, 3.166, 12.897], [-14.012, 0.633, 12.897], [-12.793, 4.432, 12.897], [-11.575, 1.899, 12.897], [-16.448, 5.698, 12.897], [-15.23, 3.166, 12.897], [-1.218, 2.532, 10.907], [0.0, 0.0, 10.907], [-17.058, 3.799, 10.907], [-3.655, 1.266, 10.907], [-2.437, 5.065, 10.907], [-7.31, 2.532, 10.907], [-6.092, 0.0, 10.907], [-4.874, 3.799, 10.907], [-9.747, 1.266, 10.907], [-8.529, 5.065, 10.907], [-13.402, 2.532, 10.907], [-12.184, 0.0, 10.907], [-10.966, 3.799, 10.907], [-15.839, 1.266, 10.907], [-14.621, 5.065, 10.907], [-0.609, 4.432, 8.924], [-17.667, 1.899, 8.924], [-16.448, 5.698, 8.924], [-3.046, 3.166, 8.924], [-1.828, 0.633, 8.924], [-6.701, 4.432, 8.924], [-5.483, 1.899, 8.924], [-4.264, 5.698, 8.924], [-9.138, 3.166, 8.924], [-7.92, 0.633, 8.924], [-12.793, 4.432, 8.924], [-11.575, 1.899, 8.924], [-10.356, 5.698, 8.924], [-15.23, 3.166, 8.924], [-14.012, 0.633, 8.924], [0.0, 0.0, 7.0], [-17.058, 3.799, 7.0], [-15.839, 1.266, 7.0], [-2.437, 5.065, 7.0], [-1.218, 2.532, 7.0], [-6.092, 0.0, 7.0], [-4.874, 3.799, 7.0], [-3.655, 1.266, 7.0], [-8.529, 5.065, 7.0], [-7.31, 2.532, 7.0], [-12.184, 0.0, 7.0], [-10.966, 3.799, 7.0], [-9.747, 1.266, 7.0], [-14.621, 5.065, 7.0], [-13.402, 2.532, 7.0]]}, "structure_after_dft": {"cell_A": [[-0.0, 6.331, 0.0], [-18.276, 0.0, 0.0], [0.0, 0.0, 27.199]], "symbols": ["Sn", "S", "S", "Sn", "S", "S", "Sn", "S", "S", "Sn", "S", "S", "Sn", "S", "S", "Sn", "S", "S", "Sn", "S", "S", "Sn", "S", "S", "Sn", "S", "S", "Sn", "S", "S", "Pt", "Pt", "Pt", "Pt", "Pt", "Pt", "Pt", "Pt", "Pt", "Pt", "Pt", "Pt", "Pt", "Pt", "Pt", "Pt", "Pt", "Pt", "Pt", "Pt", "Pt", "Pt", "Pt", "Pt", "Pt", "Pt", "Pt", "Pt", "Pt", "Pt", "Pt", "Pt", "Pt", "Pt", "Pt", "Pt", "Pt", "Pt", "Pt", "Pt", "Pt", "Pt", "Pt", "Pt", "Pt", "Pt", "Pt", "Pt", "Pt", "Pt", "Pt", "Pt", "Pt", "Pt", "Pt", "Pt", "Pt", "Pt", "Pt", "Pt", "Pt", "Pt", "Pt", "Pt", "Pt", "Pt", "Pt", "Pt", "Pt", "Pt", "Pt", "Pt", "Pt", "Pt", "Pt"], "positions_A": [[-26.178, 3.978, 18.441], [-26.185, 6.086, 19.891], [-24.194, 5.059, 16.843], [-28.039, 7.121, 18.444], [-27.96, 9.236, 19.938], [-26.096, 8.216, 16.91], [-22.504, 4.07, 18.649], [-22.514, 6.181, 20.065], [-20.722, 5.145, 17.092], [-24.308, 7.16, 18.494], [-24.378, 9.273, 19.964], [-22.451, 8.318, 16.992], [-18.85, 4.072, 18.51], [-18.822, 6.18, 19.96], [-17.224, 5.112, 16.747], [-20.686, 7.266, 18.602], [-20.655, 9.359, 20.057], [-18.93, 8.291, 16.984], [-15.214, 4.087, 18.414], [-15.154, 6.156, 19.936], [-13.387, 5.13, 16.731], [-16.964, 7.246, 18.484], [-17.01, 9.363, 19.926], [-15.108, 8.263, 16.798], [-11.546, 3.912, 18.494], [-11.569, 6.047, 19.915], [-9.697, 4.904, 16.743], [-13.355, 7.147, 18.441], [-13.424, 9.257, 19.888], [-11.592, 8.129, 16.561], [-2.461, 5.046, 14.875], [-1.246, 2.535, 14.892], [-0.04, -0.017, 14.93], [-4.894, 3.785, 14.926], [-3.655, 1.252, 14.906], [-8.47, 5.13, 14.846], [-7.285, 2.551, 14.852], [-6.081, 0.023, 14.894], [-10.941, 3.823, 14.869], [-9.747, 1.291, 14.828], [-14.673, 5.035, 14.842], [-13.394, 2.534, 14.966], [-12.16, -0.034, 14.958], [-17.068, 3.725, 14.877], [-15.902, 1.21, 14.833], [-1.828, 0.633, 12.882], [-0.609, 4.432, 12.882], [-17.667, 1.899, 12.882], [-4.264, 5.698, 12.882], [-3.046, 3.166, 12.882], [-7.92, 0.633, 12.882], [-6.701, 4.432, 12.882], [-5.483, 1.899, 12.882], [-10.356, 5.698, 12.882], [-9.138, 3.166, 12.882], [-14.012, 0.633, 12.882], [-12.793, 4.432, 12.882], [-11.575, 1.899, 12.882], [-16.448, 5.698, 12.882], [-15.23, 3.166, 12.882], [-1.218, 2.532, 10.924], [0.0, 0.0, 10.924], [-17.058, 3.799, 10.924], [-3.655, 1.266, 10.924], [-2.437, 5.065, 10.924], [-7.31, 2.532, 10.924], [-6.092, 0.0, 10.924], [-4.874, 3.799, 10.924], [-9.747, 1.266, 10.924], [-8.529, 5.065, 10.924], [-13.402, 2.532, 10.924], [-12.184, 0.0, 10.924], [-10.966, 3.799, 10.924], [-15.839, 1.266, 10.924], [-14.621, 5.065, 10.924], [-0.609, 4.432, 8.979], [-17.667, 1.899, 8.979], [-16.448, 5.698, 8.979], [-3.046, 3.166, 8.979], [-1.828, 0.633, 8.979], [-6.701, 4.432, 8.979], [-5.483, 1.899, 8.979], [-4.264, 5.698, 8.979], [-9.138, 3.166, 8.979], [-7.92, 0.633, 8.979], [-12.793, 4.432, 8.979], [-11.575, 1.899, 8.979], [-10.356, 5.698, 8.979], [-15.23, 3.166, 8.979], [-14.012, 0.633, 8.979], [0.0, 0.0, 7.071], [-17.058, 3.799, 7.071], [-15.839, 1.266, 7.071], [-2.437, 5.065, 7.071], [-1.218, 2.532, 7.071], [-6.092, 0.0, 7.071], [-4.874, 3.799, 7.071], [-3.655, 1.266, 7.071], [-8.529, 5.065, 7.071], [-7.31, 2.532, 7.071], [-12.184, 0.0, 7.071], [-10.966, 3.799, 7.071], [-9.747, 1.266, 7.071], [-14.621, 5.065, 7.071], [-13.402, 2.532, 7.071]]}}, {"contact_thickness": "6 planes", "contact_strains": [0.0202, -0.0183], "area_A2": 115.71, "weight": 0.5, "values": {"electron_barrier_eV": 0.373, "hole_barrier_eV": 2.09, "work_function_of_slab_underside_eV": 5.815, "vacuum_level_change_on_adding_sheet_eV": -0.549, "rigid_work_of_separation_J_per_m2": 2.433, "spacing_between_outer_planes_A": 1.918}, "largest_force_eV_per_A": 0.039, "structure_from_learned_potential": {"cell_A": [[-0.0, 6.331, 0.0], [-18.276, 0.0, 0.0], [0.0, 0.0, 29.195]], "symbols": ["Sn", "S", "S", "Sn", "S", "S", "Sn", "S", "S", "Sn", "S", "S", "Sn", "S", "S", "Sn", "S", "S", "Sn", "S", "S", "Sn", "S", "S", "Sn", "S", "S", "Sn", "S", "S", "Pt", "Pt", "Pt", "Pt", "Pt", "Pt", "Pt", "Pt", "Pt", "Pt", "Pt", "Pt", "Pt", "Pt", "Pt", "Pt", "Pt", "Pt", "Pt", "Pt", "Pt", "Pt", "Pt", "Pt", "Pt", "Pt", "Pt", "Pt", "Pt", "Pt", "Pt", "Pt", "Pt", "Pt", "Pt", "Pt", "Pt", "Pt", "Pt", "Pt", "Pt", "Pt", "Pt", "Pt", "Pt", "Pt", "Pt", "Pt", "Pt", "Pt", "Pt", "Pt", "Pt", "Pt", "Pt", "Pt", "Pt", "Pt", "Pt", "Pt", "Pt", "Pt", "Pt", "Pt", "Pt", "Pt", "Pt", "Pt", "Pt", "Pt", "Pt", "Pt", "Pt", "Pt", "Pt", "Pt", "Pt", "Pt", "Pt", "Pt", "Pt", "Pt", "Pt", "Pt", "Pt", "Pt", "Pt", "Pt", "Pt", "Pt"], "positions_A": [[-26.292, 3.968, 20.451], [-26.207, 6.078, 21.917], [-24.265, 5.063, 18.805], [-28.151, 7.17, 20.667], [-27.981, 9.311, 22.106], [-26.267, 8.193, 18.835], [-22.567, 4.121, 20.652], [-22.618, 6.233, 22.054], [-20.773, 5.198, 19.124], [-24.409, 7.183, 20.438], [-24.442, 9.296, 21.922], [-22.502, 8.35, 18.967], [-18.914, 4.139, 20.575], [-18.898, 6.256, 22.005], [-17.306, 5.151, 18.743], [-20.768, 7.328, 20.644], [-20.744, 9.423, 22.1], [-19.022, 8.39, 19.044], [-15.247, 4.147, 20.535], [-15.249, 6.219, 22.076], [-13.438, 5.273, 18.74], [-17.014, 7.307, 20.529], [-17.094, 9.439, 21.994], [-15.091, 8.34, 18.786], [-11.62, 4.018, 20.713], [-11.667, 6.108, 22.195], [-9.754, 4.912, 18.715], [-13.43, 7.216, 20.658], [-13.515, 9.332, 22.097], [-11.584, 8.217, 18.245], [-2.448, 5.056, 16.895], [-1.246, 2.544, 16.895], [-0.03, -0.008, 16.931], [-4.875, 3.804, 16.967], [-3.636, 1.238, 16.888], [-8.462, 5.123, 16.849], [-7.233, 2.588, 16.846], [-6.08, 0.05, 16.866], [-10.955, 3.818, 16.958], [-9.695, 1.289, 16.924], [-14.691, 5.034, 16.847], [-13.469, 2.538, 16.997], [-12.176, -0.035, 16.992], [-17.06, 3.743, 16.898], [-15.933, 1.21, 16.849], [-1.828, 0.633, 14.892], [-0.609, 4.432, 14.892], [-17.667, 1.899, 14.892], [-4.264, 5.698, 14.892], [-3.046, 3.166, 14.892], [-7.92, 0.633, 14.892], [-6.701, 4.432, 14.892], [-5.483, 1.899, 14.892], [-10.356, 5.698, 14.892], [-9.138, 3.166, 14.892], [-14.012, 0.633, 14.892], [-12.793, 4.432, 14.892], [-11.575, 1.899, 14.892], [-16.448, 5.698, 14.892], [-15.23, 3.166, 14.892], [-1.218, 2.532, 12.898], [0.0, 0.0, 12.898], [-17.058, 3.799, 12.898], [-3.655, 1.266, 12.898], [-2.437, 5.065, 12.898], [-7.31, 2.532, 12.898], [-6.092, 0.0, 12.898], [-4.874, 3.799, 12.898], [-9.747, 1.266, 12.898], [-8.529, 5.065, 12.898], [-13.402, 2.532, 12.898], [-12.184, 0.0, 12.898], [-10.966, 3.799, 12.898], [-15.839, 1.266, 12.898], [-14.621, 5.065, 12.898], [-0.609, 4.432, 10.908], [-17.667, 1.899, 10.908], [-16.448, 5.698, 10.908], [-3.046, 3.166, 10.908], [-1.828, 0.633, 10.908], [-6.701, 4.432, 10.908], [-5.483, 1.899, 10.908], [-4.264, 5.698, 10.908], [-9.138, 3.166, 10.908], [-7.92, 0.633, 10.908], [-12.793, 4.432, 10.908], [-11.575, 1.899, 10.908], [-10.356, 5.698, 10.908], [-15.23, 3.166, 10.908], [-14.012, 0.633, 10.908], [0.0, 0.0, 8.924], [-17.058, 3.799, 8.924], [-15.839, 1.266, 8.924], [-2.437, 5.065, 8.924], [-1.218, 2.532, 8.924], [-6.092, 0.0, 8.924], [-4.874, 3.799, 8.924], [-3.655, 1.266, 8.924], [-8.529, 5.065, 8.924], [-7.31, 2.532, 8.924], [-12.184, 0.0, 8.924], [-10.966, 3.799, 8.924], [-9.747, 1.266, 8.924], [-14.621, 5.065, 8.924], [-13.402, 2.532, 8.924], [-17.667, 1.899, 7.0], [-16.448, 5.698, 7.0], [-15.23, 3.166, 7.0], [-1.828, 0.633, 7.0], [-0.609, 4.432, 7.0], [-5.483, 1.899, 7.0], [-4.264, 5.698, 7.0], [-3.046, 3.166, 7.0], [-7.92, 0.633, 7.0], [-6.701, 4.432, 7.0], [-11.575, 1.899, 7.0], [-10.356, 5.698, 7.0], [-9.138, 3.166, 7.0], [-14.012, 0.633, 7.0], [-12.793, 4.432, 7.0]]}, "structure_after_dft": {"cell_A": [[-0.0, 6.331, 0.0], [-18.276, 0.0, 0.0], [0.0, 0.0, 29.195]], "symbols": ["Sn", "S", "S", "Sn", "S", "S", "Sn", "S", "S", "Sn", "S", "S", "Sn", "S", "S", "Sn", "S", "S", "Sn", "S", "S", "Sn", "S", "S", "Sn", "S", "S", "Sn", "S", "S", "Pt", "Pt", "Pt", "Pt", "Pt", "Pt", "Pt", "Pt", "Pt", "Pt", "Pt", "Pt", "Pt", "Pt", "Pt", "Pt", "Pt", "Pt", "Pt", "Pt", "Pt", "Pt", "Pt", "Pt", "Pt", "Pt", "Pt", "Pt", "Pt", "Pt", "Pt", "Pt", "Pt", "Pt", "Pt", "Pt", "Pt", "Pt", "Pt", "Pt", "Pt", "Pt", "Pt", "Pt", "Pt", "Pt", "Pt", "Pt", "Pt", "Pt", "Pt", "Pt", "Pt", "Pt", "Pt", "Pt", "Pt", "Pt", "Pt", "Pt", "Pt", "Pt", "Pt", "Pt", "Pt", "Pt", "Pt", "Pt", "Pt", "Pt", "Pt", "Pt", "Pt", "Pt", "Pt", "Pt", "Pt", "Pt", "Pt", "Pt", "Pt", "Pt", "Pt", "Pt", "Pt", "Pt", "Pt", "Pt", "Pt", "Pt"], "positions_A": [[-26.197, 4.043, 20.427], [-26.178, 6.151, 21.878], [-24.21, 5.12, 18.848], [-28.072, 7.236, 20.513], [-27.918, 9.353, 22.03], [-26.071, 8.292, 18.911], [-22.517, 4.128, 20.636], [-22.526, 6.246, 22.042], [-20.746, 5.202, 19.065], [-24.316, 7.23, 20.47], [-24.382, 9.339, 21.95], [-22.465, 8.381, 18.957], [-18.872, 4.142, 20.485], [-18.834, 6.253, 21.925], [-17.247, 5.159, 18.709], [-20.708, 7.329, 20.576], [-20.662, 9.424, 22.036], [-18.958, 8.361, 18.97], [-15.218, 4.162, 20.424], [-15.183, 6.24, 21.928], [-13.398, 5.207, 18.703], [-16.979, 7.315, 20.441], [-17.035, 9.43, 21.897], [-15.104, 8.354, 18.746], [-11.542, 4.055, 20.651], [-11.622, 6.181, 22.036], [-9.723, 4.918, 18.692], [-13.377, 7.24, 20.467], [-13.468, 9.349, 21.947], [-11.568, 8.166, 18.23], [-2.455, 5.051, 16.848], [-1.245, 2.537, 16.863], [-0.044, -0.009, 16.906], [-4.889, 3.796, 16.899], [-3.658, 1.255, 16.882], [-8.448, 5.121, 16.825], [-7.273, 2.561, 16.829], [-6.077, 0.025, 16.879], [-10.924, 3.79, 16.915], [-9.71, 1.258, 16.79], [-14.695, 5.046, 16.824], [-13.446, 2.549, 16.906], [-12.169, -0.056, 16.929], [-17.068, 3.731, 16.869], [-15.92, 1.21, 16.815], [-1.828, 0.633, 14.857], [-0.609, 4.432, 14.857], [-17.667, 1.899, 14.857], [-4.264, 5.698, 14.857], [-3.046, 3.166, 14.857], [-7.92, 0.633, 14.857], [-6.701, 4.432, 14.857], [-5.483, 1.899, 14.857], [-10.356, 5.698, 14.857], [-9.138, 3.166, 14.857], [-14.012, 0.633, 14.857], [-12.793, 4.432, 14.857], [-11.575, 1.899, 14.857], [-16.448, 5.698, 14.857], [-15.23, 3.166, 14.857], [-1.218, 2.532, 12.891], [0.0, 0.0, 12.891], [-17.058, 3.799, 12.891], [-3.655, 1.266, 12.891], [-2.437, 5.065, 12.891], [-7.31, 2.532, 12.891], [-6.092, 0.0, 12.891], [-4.874, 3.799, 12.891], [-9.747, 1.266, 12.891], [-8.529, 5.065, 12.891], [-13.402, 2.532, 12.891], [-12.184, 0.0, 12.891], [-10.966, 3.799, 12.891], [-15.839, 1.266, 12.891], [-14.621, 5.065, 12.891], [-0.609, 4.432, 10.937], [-17.667, 1.899, 10.937], [-16.448, 5.698, 10.937], [-3.046, 3.166, 10.937], [-1.828, 0.633, 10.937], [-6.701, 4.432, 10.937], [-5.483, 1.899, 10.937], [-4.264, 5.698, 10.937], [-9.138, 3.166, 10.937], [-7.92, 0.633, 10.937], [-12.793, 4.432, 10.937], [-11.575, 1.899, 10.937], [-10.356, 5.698, 10.937], [-15.23, 3.166, 10.937], [-14.012, 0.633, 10.937], [0.0, 0.0, 8.992], [-17.058, 3.799, 8.992], [-15.839, 1.266, 8.992], [-2.437, 5.065, 8.992], [-1.218, 2.532, 8.992], [-6.092, 0.0, 8.992], [-4.874, 3.799, 8.992], [-3.655, 1.266, 8.992], [-8.529, 5.065, 8.992], [-7.31, 2.532, 8.992], [-12.184, 0.0, 8.992], [-10.966, 3.799, 8.992], [-9.747, 1.266, 8.992], [-14.621, 5.065, 8.992], [-13.402, 2.532, 8.992], [-17.667, 1.899, 7.079], [-16.448, 5.698, 7.079], [-15.23, 3.166, 7.079], [-1.828, 0.633, 7.079], [-0.609, 4.432, 7.079], [-5.483, 1.899, 7.079], [-4.264, 5.698, 7.079], [-3.046, 3.166, 7.079], [-7.92, 0.633, 7.079], [-6.701, 4.432, 7.079], [-11.575, 1.899, 7.079], [-10.356, 5.698, 7.079], [-9.138, 3.166, 7.079], [-14.012, 0.633, 7.079], [-12.793, 4.432, 7.079]]}}], "notes_on_the_results": {"notes": ["in the first cell, the atoms of the sheet's lowest plane lie from 1.67 to 2.21 Å over the contact's top plane, and the barriers are means over places that differ by up to 0.10 eV", "in the second cell, the atoms of the sheet's lowest plane lie from 1.36 to 2.20 Å over the contact's top plane, and the barriers are means over places that differ by up to 0.10 eV", "a bond in the sheet has changed by over 10%, so the barriers only say where the free sheet's edges would lie"]}, "run_times": ["starting structure from the learned potential PET-MAD, 2 runs (105 to 120 atoms): 91 to 119 s each on 16 vCPUs (AMD EPYC).", "r²SCAN+rVV10 relaxation in our DFT code, 2 runs (105 to 120 atoms): 971 to 2,426 s each on 60 vCPUs (AMD EPYC, Intel Xeon).", "r²SCAN+rVV10 single point in our DFT code, 2 runs (105 to 120 atoms): 151 to 349 s each on 60 vCPUs (AMD EPYC).", "r²SCAN+rVV10 single points on the whole and its two parts in our DFT code, 2 runs (105 to 120 atoms): 347 to 530 s each on 60 vCPUs (AMD EPYC)."]}